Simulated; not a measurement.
{"formula": "UH8C14O6", "space_group": "C2/m", "property": "effective masses", "method": {"name": "r²SCAN+rVV10 without spin–orbit coupling or phonons, as the bare bands' conductivity masses, averaged over each edge's carriers at 300 K", "program": "The DFT code and BoltzTraP2 26.3.1"}, "notes": ["The layers lie in the bc plane.", "A carrier's mass is the harmonic mean over directions.", "The distance to the next band is the least at one k-point, among the states within 0.1 eV of the edge.", "A density-of-states mass gives the effective density of states at 300 K, and can lie under the conductivity mass where a band isn't parabolic.", "Values are capped at 50 mₑ. A heavier mass is only rough, and the interpolation's noise can make it far too light.", "In reality an actinide's 5f bands are much changed by spin–orbit coupling and by correlation, which are left out, so the figures for any edge that is made of them are only a rough guide.", "Coordinates of k are in the reciprocal axes of the conventional cell.", "The remaining notes are on the crystal's structure and ground state.", "The gap in r²SCAN+rVV10 is typically 20 to 30% too narrow, by our tests.", "With spin–orbit coupling a gap in r²SCAN+rVV10 is usually too narrow, so it needn't be nearer the real one than the gap without."], "caution": "Some of these results are doubtful; see the notes after them.", "structure": {"cell": {"a": 8.88, "b": 14.51, "c": 5.223, "beta": 106.78}, "sites": [["U", "2a", 0, 0, 0], ["H", "8j", 0.1308, 0.2664, 0.2139], ["H", "8j", 0.1335, 0.4342, 0.2147], ["C", "4h", 0, 0.1537, 0.5], ["C", "4h", 0, 0.255, 0.5], ["C", "4h", 0, 0.4491, 0.5], ["C", "8j", 0.0733, 0.3039, 0.3386], ["C", "8j", 0.0741, 0.3991, 0.3404], ["O", "4i", 0.202, 0, 0.0113], ["O", "8j", 0.0475, 0.1115, 0.3253]], "relaxed_in": "r²SCAN+rVV10", "starting_structure": "a measured one from the Crystallography Open Database"}, "values": {"electron_mass_mₑ": 27, "electron_masses_by_direction_mₑ": {"along b": 16, "along c": 21, "normal to the bc plane": "over 50"}, "electron_mass_within_layers_mₑ": 18, "electron_density_of_states_mass_mₑ": 23, "effective_density_of_conduction_states_at_300_K_per_cm3": 2.7e+21, "conduction_bottom_at": "zone-boundary point k = (0.5, 0.5, −0.5)", "distance_to_the_next_conduction_band_eV": 0.0, "hole_mass_mₑ": 4.2, "hole_masses_by_direction_mₑ": {"along b": 2.5, "at 15° from [10−1]": 4.3, "at 15° from [101]": 12}, "hole_mass_within_layers_mₑ": 3.4, "hole_density_of_states_mass_mₑ": 4.3, "effective_density_of_valence_states_at_300_K_per_cm3": 2.2e+20, "valence_top_at": "zone-boundary point k = (0, 1, 0)", "distance_to_the_next_valence_band_eV": 0.41}, "ground_state": {"method": "r²SCAN+rVV10", "program": "dft", "energy_above_hull_meV_per_atom": 191, "magnetic_order": "none"}, "notes_on_the_results": {"notes": ["Electrons, whose edge lies at the zone-boundary point k = (0.5, 0.5, −0.5): 15.7 mₑ along b, 20.9 along c and over 1600 normal to the bc plane, with a harmonic mean of 26.7. Within the layers the mass runs from 15.7 mₑ along b to 20.9 along c, with a harmonic mean of 17.9. Their density-of-states mass, with all bands and valleys, is 22.8 mₑ. At the edge's own wavevector, the next band lies 0.03 eV higher. Among the states within 0.1 eV of the edge, that vertical distance falls to zero."], "on_the_method": {"known_error": "We have no test on bands as narrow as its electrons' and holes', whose masses depend strongly on the functional, and whose real carriers often hop as small polarons."}}, "run_times": {"this_property": ["r²SCAN+rVV10 single point with band energies, 6 runs (29 atoms, 36 k-points): from 12 s (bands at 1 k-point) to 41 s (bands at 320 k-points) on 16 vCPUs (AMD EPYC), summing to 2.5 min.", "BoltzTraP2, band interpolation and Boltzmann transport (29 atoms, 7 bands, 348 irreducible k-points): 7 s on 4 vCPUs (AMD EPYC).", "Together these used 41 vCPU-minutes."]}}